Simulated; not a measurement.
{"series": "CF2C(O)O* → CFC(O)O* + F*, on the clean faces of conductors", "what_changes": "the face", "about": "These values are gathered from the members' own records, and the series may have further members that aren't given here. A pair of members is compared in the methods that have both. The methods disagree on it if two put it in opposite orders, each by more than any stated margin, and it's otherwise too close to tell if one is within that margin. Signs are counted likewise. A percentage is null where the mean size is within the margin. Agreement between methods doesn't show that they're right.", "quantities": [{"quantity": "the reaction's energy, in eV", "methods_and_checks": ["Plane-wave PAW DFT. rev-vdW-DF2 made the structures and vibrations, from starts that learned potentials proposed, and r²SCAN+rVV10, optB88-vdW and RPBE are single points on those structures. optB88-vdW is close kin to rev-vdW-DF2, so their agreement shows little, and RPBE has no dispersion, so it binds large fragments too weakly. A star marks what is adsorbed. Each fragment is alone in its cell on a clean face, where a film that grows is crowded and rough. Energies are electronic, with no zero-point energy unless they say so. Against 9 binding energies of H, O and small molecules on Ru, Rh and Ir, derived from measurements, the mean absolute error was 0.33 eV (29% of the mean size) in rev-vdW-DF2, 0.49 (43%) in r²SCAN+rVV10, 0.33 (29%) in optB88-vdW and 0.29 (25%) in RPBE. In rev-vdW-DF2, all of them were too strong. RPBE's error is mostly that of NH₃ and two alkanes, which it binds too weakly or not at all. In rev-vdW-DF2, 7 differences between them of over 0.2 eV (0.61 on average) were 25% off, and 100% had the right sign. So rev-vdW-DF2 missed our pass mark (0.2 eV and 25%, with differences under 50% off and 85% right in sign). Trends between faces are barely tested. No measured case had a halogen, a precursor or a large ligand, or was on Mo or a compound."], "members": [{"member": "Cu(111)", "rev-vdW-DF2": 0.12, "r²SCAN+rVV10": -0.02, "optB88-vdW": 0.1, "RPBE": 0.15}, {"member": "Ir(100)", "rev-vdW-DF2": -0.58, "r²SCAN+rVV10": -0.64, "optB88-vdW": -0.62, "RPBE": -0.67}, {"member": "Ir(111)", "rev-vdW-DF2": -0.05, "r²SCAN+rVV10": 0.06, "optB88-vdW": -0.09, "RPBE": -0.25}, {"member": "Rh(211)", "rev-vdW-DF2": -0.63, "r²SCAN+rVV10": -0.75, "optB88-vdW": -0.6, "RPBE": -0.54}, {"member": "Ru(0001)", "rev-vdW-DF2": -0.2, "r²SCAN+rVV10": -0.16, "optB88-vdW": -0.25, "RPBE": -0.3}], "agreement": {"margin": 0.05, "all methods but RPBE": {"on_each_member's_sign": {"agree": 3, "disagree": 1, "too_close_to_tell": 1}, "on_each_pair's_order": {"agree": 8, "disagree": 1, "too_close_to_tell": 1}}, "all methods": {"on_each_member's_sign": {"agree": 3, "disagree": 1, "too_close_to_tell": 1}, "on_each_pair's_order": {"agree": 7, "disagree": 2, "too_close_to_tell": 1}}, "r²SCAN+rVV10 against rev-vdW-DF2": {"on_each_member's_sign": {"agree": 3, "disagree": 0, "too_close_to_tell": 2}, "on_each_pair's_order": {"agree": 8, "disagree": 1, "too_close_to_tell": 1}, "mean_difference": -0.034, "mean_absolute_difference_as_percent_of_the_mean_size": 29.7, "mean_absolute_difference_in_changes_between_members_as_percent_of_their_mean_size": 32.5}, "optB88-vdW against rev-vdW-DF2": {"on_each_member's_sign": {"agree": 4, "disagree": 0, "too_close_to_tell": 1}, "on_each_pair's_order": {"agree": 9, "disagree": 0, "too_close_to_tell": 1}, "mean_difference": -0.024, "mean_absolute_difference_as_percent_of_the_mean_size": 11.4, "mean_absolute_difference_in_changes_between_members_as_percent_of_their_mean_size": 8.9}, "RPBE against rev-vdW-DF2": {"on_each_member's_sign": {"agree": 4, "disagree": 0, "too_close_to_tell": 1}, "on_each_pair's_order": {"agree": 8, "disagree": 0, "too_close_to_tell": 2}, "mean_difference": -0.054, "mean_absolute_difference_as_percent_of_the_mean_size": 32.3, "mean_absolute_difference_in_changes_between_members_as_percent_of_their_mean_size": 35.0}}}, {"quantity": "the barrier, as the rise from the reactants to the highest of them, the top and the products, in eV", "methods_and_checks": ["Plane-wave PAW DFT. rev-vdW-DF2 made the structures and vibrations, from starts that learned potentials proposed, and r²SCAN+rVV10, optB88-vdW and RPBE are single points on those structures. optB88-vdW is close kin to rev-vdW-DF2, so their agreement shows little, and RPBE has no dispersion, so it binds large fragments too weakly. A star marks what is adsorbed. Each fragment is alone in its cell on a clean face, where a film that grows is crowded and rough. Energies are electronic, with no zero-point energy unless they say so. Against 15 barriers of small molecules on Ru, Rh, Ir and NiAl, derived from measurements (three are those of functionals that match molecular beams, one of them RPBE), the mean absolute error was 0.41 eV (46% of the mean size) in rev-vdW-DF2, 0.50 (55%) in r²SCAN+rVV10, 0.35 (39%) in optB88-vdW and 0.16 (18%) in RPBE. On average rev-vdW-DF2 put the 7 from the gas 0.56 eV (77%) too low, the 5 splittings on the surface 0.29 eV (31%) too low and the 3 recombinations 0.28 eV (22%) too high. In rev-vdW-DF2, 29 differences between them of over 0.2 eV (0.87 on average) were 58% off, and 86% had the right sign. So rev-vdW-DF2 missed our pass mark (0.2 eV and 25%, with differences under 50% off and 85% right in sign). RPBE met it. Trends between faces are barely tested. No measured case had a halogen, a precursor or a large ligand, or was on Mo or a silicide."], "members": [{"member": "Cu(111)", "rev-vdW-DF2": 0.7, "r²SCAN+rVV10": 0.66, "optB88-vdW": 0.66, "RPBE": 0.71}, {"member": "Ir(100)", "rev-vdW-DF2": 0.64, "r²SCAN+rVV10": 0.79, "optB88-vdW": 0.57, "RPBE": 0.36}, {"member": "Ir(111)", "rev-vdW-DF2": 0.46, "r²SCAN+rVV10": 0.58, "optB88-vdW": 0.4, "RPBE": 0.31}, {"member": "Rh(211)", "rev-vdW-DF2": 0.71, "r²SCAN+rVV10": 0.75, "optB88-vdW": 0.68, "RPBE": 0.78}, {"member": "Ru(0001)", "rev-vdW-DF2": 0.43, "r²SCAN+rVV10": 0.46, "optB88-vdW": 0.41, "RPBE": 0.53}], "agreement": {"margin": 0.05, "all methods but RPBE": {"on_each_member's_sign": {"agree": 5, "disagree": 0}, "on_each_pair's_order": {"agree": 6, "disagree": 1, "too_close_to_tell": 3}}, "all methods": {"on_each_member's_sign": {"agree": 5, "disagree": 0}, "on_each_pair's_order": {"agree": 4, "disagree": 3, "too_close_to_tell": 3}}, "r²SCAN+rVV10 against rev-vdW-DF2": {"on_each_member's_sign": {"agree": 5, "disagree": 0}, "on_each_pair's_order": {"agree": 6, "disagree": 1, "too_close_to_tell": 3}, "mean_difference": 0.06, "mean_absolute_difference_as_percent_of_the_mean_size": 12.9, "mean_absolute_difference_in_changes_between_members_as_percent_of_their_mean_size": 58.7}, "optB88-vdW against rev-vdW-DF2": {"on_each_member's_sign": {"agree": 5, "disagree": 0}, "on_each_pair's_order": {"agree": 8, "disagree": 0, "too_close_to_tell": 2}, "mean_difference": -0.044, "mean_absolute_difference_as_percent_of_the_mean_size": 7.5, "mean_absolute_difference_in_changes_between_members_as_percent_of_their_mean_size": 16.3}, "RPBE against rev-vdW-DF2": {"on_each_member's_sign": {"agree": 5, "disagree": 0}, "on_each_pair's_order": {"agree": 6, "disagree": 1, "too_close_to_tell": 3}, "mean_difference": -0.05, "mean_absolute_difference_as_percent_of_the_mean_size": 20.7, "mean_absolute_difference_in_changes_between_members_as_percent_of_their_mean_size": 122.5}}}]}